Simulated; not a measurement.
{"property": "adsorption energy", "adsorbate": "SiH2(NMe2)2", "adsorbate_name": "bis(dimethylamino)silane", "adsorbate_formula": "C4H14N2Si", "surface": "bare Ir(111)", "series": ["Adsorption of the dimethylaminosilanes on bare Ir(111), changing the number of amino groups", "Adsorption of the disubstituted silanes, SiH2X2, on bare Ir(111), changing the group X", "Adsorption of SiH2(NMe2)2 on the close-packed faces of bare metals, changing the metal"], "definition": "The energy of the slab with one adsorbate, less those of the relaxed clean slab and the free adsorbate, so that a negative one means binding. It has no zero-point, thermal or spin–orbit term.", "method": "Plane-wave PAW DFT, with a dipole correction and Gaussian smearing of 0.2 eV, extrapolated to none. r²SCAN+rVV10 relaxed the slabs at a cutoff of 570 eV with a shifted 2×2 mesh, and their energies are single points with a shifted 3×3 mesh. rev-vdW-DF2 and vdW-DF2 each relaxed the lowest structure and its references again, with no search of its own (so a looser form may be lower in it) and with the slab scaled to its own lattice, at 510 eV (570 for vdW-DF2). The free adsorbate is in a box, at Γ with 0.01 eV of smearing, relaxed from a conformer that the learned potential OrbMol chose. The DFT code's cutoffs are the middle of a smooth edge, and its single points have its search for lower electronic states. The slab's runs have no spin.", "slab": "The slab was cut from the bulk crystal, with 4 atomic layers. The lowest 2 are held at the bulk's places. Its cell has 64 Ir, and one adsorbate on one side, which is 0.98 per nm².", "search": "The learned potential PET-MAD with D3 and another learned potential proposed poses from 240 starts and 48 further moves. DFT took a few steps in 13 trials, and went on to relax 6. The search was for the whole molecule, and didn't look for its reactions, whose products may lie much lower. Starts were put in contact, so a barrier may lie between the gas and a structure here.", "known_errors": "Against 16 measured energies of NH₃ and small organic molecules on Cu, Ag, Au and Pt, r²SCAN+rVV10 failed our check. It missed them by 0.22 eV on average (31% of their mean), always binding too strongly, and changes between like cases by 0.22 eV (42%). The other methods' errors in the energies were 11% in rev-vdW-DF2, 34% in vdW-DF2 and 55% in RPBE (4 cases). None of those adsorbates had Si. Against the RPA on its own structures, on Cu, Ru, Mo and TiN, r²SCAN+rVV10 bound molecules more strongly by 0.42 eV on average (44%, in 38 cases), and atoms and radicals by 0.45 eV (12%, in 17). rev-vdW-DF2 did so by 21% and 13%. In 70 random cases, two searches that were at least as thorough as this one differed by over 0.05 eV in five (by up to 1.2 eV, or about 50%), and in a sixth only one of them found a minimum with the molecule whole. So a lower structure is missed in a few per cent or more. In 25 cases, 1.3 to 2 times the area moved the energy by 0.02 eV on average (1%), and 0.19 at most. On ten metallic faces two more held layers moved CO's and O's energies by 0.06 eV on average (2%), and by 0.13 at most. ", "adsorption_energy_eV": {"r²SCAN+rVV10": -1.23, "rev-vdW-DF2": -1.04, "vdW-DF2": -0.77}, "lower_product_from_another_start": {"about": "So in r²SCAN+rVV10 the whole adsorbate is at best metastable. The barrier to this wasn't calculated and may be high, and other products may lie lower.", "binding": "It is split into C4H12N2Si (bonded to the surface's Ir) and 2 × H (bonded to the surface's Ir). Within the adsorbate 2 Si–H bonds opened.", "energy_from_the_same_zero_eV": {"r²SCAN+rVV10": -4.29, "rev-vdW-DF2": -3.71}}, "log10_of_the_desorption_rate_per_s": {"about": "Only an estimate, which takes the binding energy for the barrier. Its prefactor of 1e16 per second is assumed, and could be off by two or three powers of ten. Each 0.1 eV of error in the energy is about another, and r²SCAN+rVV10 mostly binds too strongly, so the true rate is probably higher, and may lie outside the range. A reaction may come first.", "150 °C": {"r²SCAN+rVV10": 1, "range_over_the_functionals": [1, 7]}, "300 °C": {"r²SCAN+rVV10": 5, "range_over_the_functionals": [5, 9]}}, "in_r²SCAN+rVV10": {"geometry": {"about": "A bond here is a distance within 0.4 Å of the sum of two covalent radii, or 0.3 Å with H, and a partial one within about 0.7 Å.", "binding": "Its H is near enough to the surface's Ir for a long or partial bond.", "bonds_to_the_surface": {"adsorbate H (which had bonds to 1 C) to surface Ir": {"ang": [2.11], "bond_index_ICOBI": [0.07]}}, "height_of_its_lowest_C_over_the_outermost_Ir_ang": 3.24, "its_most_changed_bonds_free_and_adsorbed_ang": {"C–H": [[1.097, 1.133], [1.097, 1.132], [1.097, 1.132], [1.097, 1.131]], "Si–N": [[1.712, 1.732], [1.712, 1.731]], "C–N": [[1.448, 1.43], [1.448, 1.432], [1.446, 1.431], [1.446, 1.432]]}, "largest_move_in_the_slab_but_for_H_ang": {"Ir": 0.02}, "shortest_distance_to_its_periodic_images_ang": 4.19}, "parts_of_the_energy_eV": {"straining_the_slab": 0.01, "straining_the_adsorbate": 0.18, "between_its_periodic_images_without_the_slab": -0.01, "joining_the_two_in_those_shapes": -1.41}, "rVV10's_term_within_the_whole_eV": -0.71, "bader_charges_e": {"net_on_the_adsorbate's_atoms": 0.26, "at_its_closest_bonds_before_and_after": {"adsorbate H (which had bonds to 1 C)": [-0.02, -0.01], "surface Ir": [-0.07, -0.07]}}, "dipole_of_the_free_adsorbate_debye": 0.91, "work_function_clean_and_covered_eV": [5.63, 4.36], "d_band_centre_of_the_clean_site_from_the_fermi_level_eV": {"Ir": -2.32}, "structure": {"about": "In Å, from the slab's nearest atom, with z along the outward normal.", "cell_ang": [[10.844, 0.0, 0.0], [-5.422, 9.391, 0.0], [0.0, 0.0, 28.0]], "adsorbate": ["Si -1.35 -2.32 4.47", "H -0.08 -2.32 5.23", "H -2.60 -2.32 5.25", "C -0.16 -4.52 3.23", "N -1.35 -3.86 3.66", "C -2.56 -4.51 3.25", "H 0.74 -4.04 3.64", "H -0.17 -5.58 3.48", "H -0.05 -4.47 2.11", "H -2.54 -5.58 3.50", "H -3.44 -4.04 3.66", "H -2.68 -4.47 2.12", "C -0.16 -0.13 3.23", "N -1.36 -0.79 3.66", "C -2.56 -0.14 3.24", "H -0.18 0.94 3.46", "H 0.73 -0.60 3.64", "H -0.05 -0.19 2.10", "H -3.45 -0.61 3.67", "H -2.69 -0.20 2.12", "H -2.55 0.93 3.47"], "nearest_atoms_of_the_slab": ["Ir 0.00 0.00 0.00", "Ir 0.00 -4.69 0.00", "Ir -2.73 0.00 0.00", "Ir -2.73 -4.69 0.00", "Ir -1.36 -2.34 -0.03", "Ir 1.35 -2.34 -0.02", "Ir -4.08 -2.34 -0.02", "Ir 2.71 0.01 -0.02", "Ir 2.71 -4.69 -0.02", "Ir -5.44 0.00 -0.02", "Ir -5.44 -4.69 -0.02", "Ir -1.37 2.36 -0.02", "Ir -1.36 -7.05 -0.02", "Ir 1.34 2.35 -0.02", "Ir -4.07 2.35 -0.02"]}}, "as_the_other_functionals_relaxed_it": {"rev-vdW-DF2": {"lattice_longer_by_percent": 0.6, "distance_from_its_H_to_Ir_ang": 2.15}, "vdW-DF2": {"lattice_longer_by_percent": 4.0, "binding": "No atom of it is within bonding distance of the surface, and it has no ordinary hydrogen bond.", "distance_from_its_H_to_Ir_ang": 2.55}}, "orbital_levels_from_the_vacuum_eV": {"about": "An empty level within 1.2 eV of the vacuum is left out.", "r²SCAN+rVV10": {"free_adsorbate": {"highest_filled": -5.19}}}, "runs_below": "They are those on the slab with its adsorbate, and any that ran out of memory. The references' had like inputs, and are left out with their warnings. The first steps were stopped after six on purpose, which the DFT code can call a failure.", "run_times": ["relaxations with a learned potential, and not DFT (85 atoms): 39 s on one shared H100.", "search for poses with the learned potential PET-MAD-S 1.6.0 and D3 (85 atoms): 1,233 s on 16 vCPUs (AMD EPYC).", "r²SCAN+rVV10 first steps from several poses in the DFT code, 4 runs (85 atoms): 867 to 1,556 s each on 8 vCPUs (AMD EPYC, Intel Xeon).", "r²SCAN+rVV10 relaxation, 6 runs (85 atoms): 326 to 1,476 s each on 8 vCPUs (AMD EPYC, Intel Xeon).", "r²SCAN+rVV10 single point, 2 runs (85 atoms): 696 to 1,075 s each on 8 vCPUs (AMD EPYC, Intel Xeon).", "rev-vdW-DF2 relaxation, 2 runs (85 atoms): 234 to 450 s each on 8 vCPUs (AMD EPYC, Intel Xeon).", "rev-vdW-DF2 single point, 2 runs (85 atoms): 141 to 335 s each on 8 vCPUs (AMD EPYC, Intel Xeon).", "vdW-DF2 relaxation, 2 runs (85 atoms): 198 to 368 s each on 8 vCPUs (AMD EPYC).", "vdW-DF2 single point, 2 runs (85 atoms): 108 to 113 s each on 8 vCPUs (AMD EPYC)."]}